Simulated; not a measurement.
{"formula": "LuV0.5P0.5O4", "space_group": "I4_1/amd", "property": "random alloy", "of": {"alloy": "LuV1-xPxO4", "x": 0.5}, "method": {"name": "r²SCAN on a special quasirandom cell of 96 atoms, at 0 K and without the entropy of mixing; the gap is HSE06's without spin–orbit coupling, self-consistent on one k-point, plus what a dense mesh adds in the end members, and with degenerate band edges averaged", "program": "The DFT code, and icet 4.0 for the arrangement", "known_error": "In our tests on 35 oxides of early transition metals to which it gave over 4 eV, HSE06's gap was always wider than the measured one, mostly an edge of absorption, by 1.0 eV on average; in 15 alloys, mostly of tetrahedral semiconductors, its bowing was 0.2 eV off on average."}, "notes": ["In our tests two codes' mixing energies differed by up to 1.3 meV per atom, which here would be 0.03 eV in the interaction parameter.", "The distances are means over each shared site's 4 nearest atoms."], "structure": {"origin_choice": 2, "cell": {"a": 6.908, "c": 6.087}, "sites": [["Lu", "4a", 0, 0.75, 0.125], [{"V": 0.5, "P": 0.5}, "4b", 0, 0.25, 0.375], ["O", "16h", 0, 0.0684, 0.206]], "relaxed_in": "r²SCAN", "starting_structure": "one between the relaxed LuVO4 and LuPO4, both begun in the structure of LuVO4, which is a measured one from the Crystallography Open Database"}, "values": {"band_gap_eV": 4.77, "band_gap_with_spin_orbit_eV": 4.77, "gap_type": "direct", "valence_top_at": "Γ", "conduction_bottom_at": "Γ", "bowing_at_this_x_eV": 5.94, "end_members_gaps_in_this_structure_eV": {"LuVO4": 4.48, "LuPO4": 8.03}, "mixing_energy_meV_per_atom": 4.0, "interaction_parameter_eV_per_shared_site": 0.097, "formation_energy_eV_per_atom": -3.251, "density_g_per_cm3": 6.4, "volume_Å3_per_atom": 12.11, "volume_above_vegards_law_percent": 0.1, "mean_nearest_neighbour_distances_Å": {"V–O": 1.7, "P–O": 1.54}}, "ground_state": {"method": "r²SCAN", "program": "dft", "energy_above_hull_meV_per_atom": 4}, "notes_on_the_results": {"notes": ["The structure is the supercell's average, in LuVO4's symmetry, and the atoms lie up to 0.13 Å from its sites. A learned potential took the relaxation's first steps, and DFT finished it.", "The formation energy is relative to hcp Lu (ferromagnetic in r²SCAN, unlike the real metal; the moments lower that metal by about 25 meV per Lu atom), black P (measured enthalpies usually start from red P or else from white P, which lies higher), bcc V and O₂ molecules."]}, "run_times": {"this_property": ["r²SCAN single point, 2 runs (12 atoms): 7 s (4×4×4 k-mesh, spin-polarised) and 7 s (256 k-points) on 4 vCPUs.", "r²SCAN relaxation (12 atoms, 4×4×4 k-mesh, 5 steps): 8 s on 4 vCPUs (AMD EPYC 9R45).", "r²SCAN single point with band energies, 2 runs (12 atoms, 4×4×4 k-mesh): 4 s (bands at 4 k-points) and 6 s (bands at 60 k-points) on 4 vCPUs (AMD EPYC).", "The learned potential PET-MAD, first guess at the structure, which DFT may not use (12 atoms): 13 s on 4 vCPUs (AMD EPYC).", "r²SCAN single point, 4 runs (12 atoms): from 6 s (4×4×4 k-mesh) to 10 s (256 k-points) on 4 vCPUs (AMD EPYC), summing to 31 s.", "r²SCAN relaxation (12 atoms, 4×4×4 k-mesh, 5 steps): 9 s on 4 vCPUs (AMD EPYC).", "r²SCAN relaxation (96 atoms, 2×2×2 k-mesh, 4 steps): 44 s on 16 vCPUs (AMD EPYC).", "r²SCAN single point with band energies, 4 runs (12 atoms): from 5 s (2×2×2 k-mesh, bands at 3 k-points) to 9 s (4×4×4 k-mesh, bands at 50 k-points) on 4 vCPUs (AMD EPYC), summing to 25 s.", "r²SCAN single point with band energies (96 atoms, 1 k-point, bands at 2 k-points): 16 s on 16 vCPUs (AMD EPYC).", "The learned potential PET-MAD, relaxations of the shaken end members, with the choice of their supercell (96 atoms): 52 s on 4 vCPUs (AMD EPYC).", "HSE06 single point with band energies, 4 runs (12 atoms, bands at 3 k-points): from 11 s (32 k-points) to 16 s (2×2×2 k-mesh) on 16 vCPUs (AMD EPYC), summing to 54 s.", "icet and the learned potential PET-MAD, search for a special quasirandom structure, and its relaxation to start DFT from (96 atoms): 50 s on 4 vCPUs (AMD EPYC).", "r²SCAN+SOC single point with band energies, 2 runs (12 atoms, 2×2×2 k-mesh, bands at 3 k-points): 8 to 11 s each on 4 vCPUs (AMD EPYC).", "HSE06 single point with unfolded bands (96 atoms, 1 k-point, bands at 2 k-points): 15 min on 16 vCPUs (AMD EPYC).", "Together these used 4.7 vCPU-hours.", "Its runs, timed or not, include those on its pure end members."]}}